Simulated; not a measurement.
{"formula": "BiZnO3", "space_group": "R3", "property": "band gap under pressure", "method": {"name": "r²SCAN, from cells of slightly less and more volume with the shape and atoms relaxed, at 0 K", "program": "dft", "known_error": "In our tests of r²SCAN on nine mostly stiff crystals without moments, the gap's dE/d ln V was on average 1.0 eV from the measured one and its dE/dP 7 meV per GPa, though a soft crystal's error per GPa can be many times that."}, "notes": ["The slopes leave out spin–orbit coupling, which can change them.", "The remaining notes are on the crystal's structure and ground state.", "The gap of an oxide of Zn, Cd, In or tetravalent Sn in r²SCAN is often half the real one."], "caution": "Some of these results are doubtful; see the notes after them.", "values": {"gap_slope_with_pressure_meV_per_GPa": 1.4, "gap_slope_with_log_volume_eV": -0.18, "least_direct_gap_slope_with_log_volume_eV": -2.55, "hydrostatic_bulk_modulus_GPa": 129}, "structure": {"cell": {"a": 5.568, "c": 14.167}, "sites": [["Bi", "3a", 0, 0, 0], ["Bi", "3a", 0, 0, 0.2759], ["Zn", "3a", 0, 0, 0.4895], ["Zn", "3a", 0, 0, 0.771], ["O", "9b", 0.0138, 0.3126, 0.8756], ["O", "9b", 0.0292, 0.6181, 0.0458]], "relaxed_in": "r²SCAN", "starting_structure": "a calculated one from the Alexandria database"}, "ground_state": {"method": "r²SCAN", "program": "dft", "energy_above_hull_meV_per_atom": 116, "band_gap_eV": 0.82, "band_gap_with_spin_orbit_eV": 0.81, "magnetic_order": "none"}, "notes_on_the_results": {"notes": ["With 2% less and more volume (steps of 0.02 in ln V), and the shape and atoms relaxed, the pressure changes by +2.71 and −2.44 GPa, which is a bulk modulus of 129 GPa. Each 1% of volume changes a by 0.26% and c by 0.48%.", "The r²SCAN gap changes by +5 meV when squeezed and by −2 meV when stretched, so dE/d ln V is −0.18 eV and dE/dP is 1.4 meV per GPa. The two sides differ, so that slope is rough.", "The least direct gap changes by +54 meV when squeezed and by −48 meV when stretched, so its dE/d ln V is −2.55 eV and its dE/dP is 19.8 meV per GPa.", "A slope of under 1 eV in the volume is within the method's error, so even its sign is unsure.", "The remaining notes are on the crystal's structure and ground state.", "Another structure of this formula, one from the Materials Project in space group P2_1/c, lies 21 meV per atom below the crystal."]}, "run_times": {"this_property": ["r²SCAN relaxation in a fixed cell, 5 runs (10 atoms, 7×7×7 k-mesh): from 8 s (2 steps) to 21 s (8 steps) on 16 vCPUs (AMD EPYC), summing to 79 s.", "r²SCAN single point with band energies, 3 runs (10 atoms, 6×6×6 k-mesh, bands at 55 k-points): 13 to 15 s each on 4 vCPUs (AMD EPYC), summing to 43 s.", "Together these used 24 vCPU-minutes."]}}